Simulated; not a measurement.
{"formula": "SrIn2Ge", "space_group": "P4/mmm", "property": "relaxed structure and formation energy", "method": {"name": "r²SCAN", "program": "dft", "known_error": "On alloys and other crystals with few anions or none in our tests, it missed measured formation enthalpies by 0.05 eV per atom and volumes by 1.5% on average. Its competing phases and elements may have used any of our builds. Put on one zero, their energies agreed within 0.13 meV per atom in nine of ten, but about one magnetic run in fifty ended in another state."}, "notes": ["A learned potential took the relaxation's first steps, and DFT finished it. No distortion of lower symmetry was looked for, except any that an order of spins or orbitals brings, so the crystal may be unstable against one.", "The hull is built from a list of measured and predicted phases of these elements, in the same method. Most of those were relaxed by a learned potential and then loosely by DFT, which in a few left the potential's cell as it was.", "The states at the Fermi level are averaged over about 0.1 eV.", "The formation energy is relative to fcc Sr (ferromagnetic in r²SCAN, unlike the real metal; the moments lower that metal by about 8 meV per Sr atom), tetragonal In and diamond Ge.", "Our list of phases has no other structure of this formula, so none was compared."], "values": {"formation_energy_eV_per_atom": -0.3, "energy_above_hull_meV_per_atom": 190, "cohesive_energy_eV_per_atom": 2.92, "band_gap_eV": 0.0, "states_at_fermi_level_per_eV_per_atom": 0.45, "unenhanced_sommerfeld_coefficient_mJ_per_K2_per_mol_of_atoms": 1.06, "density_g_per_cm3": 6.21, "volume_Å3_per_atom": 26.07, "magnetic_order": "none", "dimensions_of_bonding": 3, "is_polar": false, "nearest_neighbours_Å": {"In–In": 3.22, "Sr–Ge": 3.22}, "neighbours": {"Sr": "4 Ge at 3.22 Å and 8 In at 3.39 Å [cuboctahedron]", "In": "4 In at 3.22 Å, 4 Sr at 3.39 Å and 4 Ge at 3.39 Å [cuboctahedron]", "Ge": "4 Sr at 3.22 Å and 8 In at 3.39 Å [cuboctahedron]"}, "lowest_mixture_of_other_formulas": [{"formula": "SrIn2Ge2", "space_group": "P-3m1", "share_of_atoms": 0.625, "formation_energy_eV_per_atom": -0.412, "structure_is_by_analogy": true}, {"formula": "SrIn2", "space_group": "P6_3/mmc", "share_of_atoms": 0.375, "formation_energy_eV_per_atom": -0.621, "structure_is_from": "the Materials Project"}], "energy_above_that_mixture_meV_per_atom": 190}, "structure": {"cell": {"a": 4.554, "c": 5.028}, "sites": [["Sr", "1a", 0, 0, 0], ["In", "2e", 0, 0.5, 0.5], ["Ge", "1c", 0.5, 0.5, 0]], "relaxed_in": "r²SCAN", "before_relaxation": {"source": "a calculated one from the Alexandria database", "space_group": "P4/mmm", "cell": {"a": 4.62, "c": 4.982}, "sites": [["Sr", "1a", 0, 0, 0], ["In", "2e", 0, 0.5, 0.5], ["Ge", "1c", 0.5, 0.5, 0]]}}, "notes_on_the_results": {"notes": ["No lower state came from starting with parallel or opposed spins."]}, "run_times": {"relaxation_and_ground_state": ["The learned potential PET-MAD, first guess at the structure, which DFT may not use (4 atoms): 10 s on 4 vCPUs (AMD EPYC).", "r²SCAN single point, 12 runs: from 4 s (4 atoms, 400 k-points, light settings) to 12 s (8 atoms, 160 k-points, spin-polarised, light settings) on 4 vCPUs, summing to 87 s.", "r²SCAN relaxation (4 atoms, 360 k-points, 4 steps): 10 s on 4 vCPUs (Intel Xeon).", "r²SCAN relaxation (4 atoms, 2,016 k-points, 5 steps): 15 s on 16 vCPUs (Intel Xeon).", "r²SCAN single point with band energies (4 atoms, 432 k-points, bands at 193 k-points): 8 s on 4 vCPUs (AMD EPYC).", "Together these used 12 vCPU-minutes."]}}